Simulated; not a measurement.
{"formula": "V4W4Mo", "space_group": "I4/mmm", "property": "Bader charges", "method": {"name": "r²SCAN, with Bader's analysis of the density", "program": "our DFT code", "known_error": "In our tests on over 100 crystals, our DFT code's and VASP's mean charges of an element differed by 0.01 e in the median, and by about 0.3 e at most, in perchlorates, where our DFT code's match a calculation with all the electrons."}, "notes": ["A Bader charge is not an oxidation state: in a salt it's usually smaller, and in an alloy it also counts how the atoms share the space.", "Our own script averages the atoms' charges, and gives any maximum of the density on a bond between two like atoms of a non-metal or metalloid to those atoms.", "Electrons between the atoms, as in an electride, count as an atom's unless the density has a maximum there.", "The values leave out spin–orbit coupling."], "structure": {"cell": {"a": 9.238, "c": 3.103}, "sites": [["V", "8i", 0.3378, 0, 0], ["W", "8h", 0.3321, 0.3321, 0], ["Mo", "2a", 0, 0, 0]], "relaxed_in": "r²SCAN", "starting_structure": "a calculated one from the Alexandria database"}, "values": {"mean_charges_e": {"V": 0.51, "W": -0.49, "Mo": -0.08}, "mean_basin_volumes_Å3": {"V": 11.6, "W": 17.7, "Mo": 15.0}}, "ground_state": {"method": "r²SCAN", "program": "our DFT code", "energy_above_hull_meV_per_atom": 42, "magnetic_order": "none"}, "run_times": {"this_property": ["Our DFT code, r²SCAN single point with Bader charges (9 atoms, 648 k-points): 41 s on 4 vCPUs (AMD EPYC)."]}}